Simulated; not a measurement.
{"film": "amorphous In–Ga–Zn oxide (In:Ga:Zn = 1:3:2)", "defect": "one H in an oxygen vacancy", "series": "Single H atoms in oxygen vacancies in amorphous In–Ga–Zn oxide (In:Ga:Zn = 1:3:2), from site to site", "method": "Plane-wave PAW DFT in our DFT code, at the one k-point (¼, ¼, ¼) and at the film's own fixed lattice. r²SCAN found the structures, with the middle of a smooth cutoff at 330 eV in the searches and then at 540 eV. HSE06, DD-PBE0 and HISS are single points at those structures, at 510 eV. DD-PBE0 has 1/ε∞ = 0.294 of exact exchange, by the film's calculated ε∞, and HISS is a double range-separated hybrid. An even number of electrons was relaxed without spin, and then tested for a lower magnetic state in r²SCAN, but in the hybrids only at saddles with a narrow gap. \"HSE06, relaxed\" is no single point, but has each structure converged again in HSE06. At each charge DFT relaxed starting structures about the site, and for a full shell that stayed there a learned potential proposed more. The lowest form at the site was taken, which needn't be the lowest in the cell. Where hops were searched, it then settled, step by step, into any lower minimum that it reaches with its electrons kept, either over less than 0.2 eV or, if that minimum is no hop away, by a way no higher than its lowest hop. Values are for the settled form unless they say otherwise. Only forms with the H on metal were searched, and a hydroxyl beside trapped electrons may lie lower. Further electrons count as the defect's if a metal within 4.2 Å of the H has a good share of them, so their trap may be a new bond beside it. Some starts at −1 moved metals or an O by 1 to 3 Å to make room for one, and how fast such a form arises is unknown. The learned potential followed up only the first round of those starts, and only where that gave a new or lower form. A formation energy has the Fermi level at the conduction edge, counts O from ½O₂ and H from ½H₂ at rest, and has Kumagai and Oba's correction for a charge's images. A level (q/q′) is the Fermi level at which those charges tie. Levels are counted from the same method's conduction edge in the perfect cell, with its atoms at rest, so a negative one is in the gap and a positive one in the band. That edge is at Γ, from a 2×2×2 mesh. Electrons that spread over more than a quarter of the atoms are the band's, and give no value. Atoms' shares and charges, lengths and harmonic wavenumbers are r²SCAN's. A free energy adds the ideal gas and three modes for each atom that comes or goes, and no other change in the film's vibrations or edges. To see whether the glass itself had relaxed, each full shell's form was undone, with any missing O put back in the best of up to 25 holes. A form one hop away wasn't, and may include such a gain. It's the end of one of the lowest few hops, and others may end lower. In, Ga and Zn count as bonded to O within 2.65, 2.35 and 2.5 Å, and to H within 2.45, 2.2 and 2.25. A bond to O is broken or made if it passes that by 0.15 Å on both sides. Coordinates are in Å from the O, the vacant site, the H or the middle of two H.", "film's_making": "The film is modelled by 8 cubic, periodic and stoichiometric cells of 168 atoms, with no surface and no hydrogen of their own. A learned potential cooled each from a melt, at 10 K/ps from 1,900 to 700 K, at no pressure. r²SCAN relaxed the cells to zero pressure, though a cube keeps a shear stress of about 1 GPa, and aged them: it put a vacancy (neutral, and +2) or a proton at each O, or a hydride beside each metal atom, relaxed, undid that and relaxed again, and kept any form that was over 0.04 eV lower with no O–O or metal–metal bond. A wider search can still find lower ones. A sputtered or ALD film isn't made so, and its structure may differ.", "known_errors": "At 34 sites r²SCAN's search was repeated with twice the effort and another seed. Of their 60 forms, 49 kept their energy within 0.05 eV. Seven came out lower, by up to 0.4 eV (about 30% of r²SCAN's gap), and four higher, by up to 0.75. Forms in five compositions were relaxed again in cells eight times as large, in r²SCAN at the lower cutoff and with no new search. Some bare vacancies then gave their electrons to the band, and fell by 0.4 to 1.5 eV (30% of r²SCAN's gap or more), so the small cell can hold forms that a film wouldn't. They were all three neutral ones whose filled level lay within 0.3 eV of the conduction edge, three of 13 from there to 0.7, and seven of nine at +1 within 0.6, but none of 13 deeper forms. With electrons kept at the defect, 39 levels moved by 0.05 eV (root mean square; 4% of that gap), and 81 formation energies by 0.06, but 20 others, in which more than five atoms move over 0.5 Å, by 0.18 (15%). At the same structures, 16 r²SCAN levels differed in VASP by 0.04 eV, and 40 formation energies by 0.07 (root mean squares; 3 and 5% of the gap). From each method's conduction edge, 29 levels lay on average 0.57 eV higher in r²SCAN than in the RPA with G₀W₀'s edge, and 0.40 higher in HSE06 (19 and 14% of G₀W₀'s gap). DD-PBE0's and HISS's differed from the RPA's by 2 and 5% of it (root mean squares), though their gaps are 17% wider. Those tests were made before starts that rearrange the film were added at −1. With about twice the starts, that form's energy then stayed within 0.05 eV at 11 of 16 sites, fell at two, by up to 0.7 eV (about half of r²SCAN's gap), and rose at three, by up to 0.5. In cells eight times as large, 20 forms with two electrons trapped beside one H were relaxed again too. Five of the nine whose filled level lay over r²SCAN's conduction edge or within 0.3 eV of it gave them to the band, but none of 11 deeper ones. With their electrons kept, their levels moved by 0.05 eV (root mean square; 3% of r²SCAN's gap). ", "lab_check": "We found no measured thermodynamic level or formation energy of this defect in an amorphous film, so those and their trends with composition are unchecked. In crystalline ZnO, r²SCAN makes H on an O site a shallow donor, as is observed. Five of hydrogen's harmonic wavenumbers in crystalline ZnO and In₂O₃ were 5.3% from measured ones in r²SCAN (root mean square, with the stretches' anharmonicity taken out), which just misses our bar of 5%. This defect's two were 8% low and 5% high. HSE06's gap of amorphous InGaZnO₄ is 21% under measured ones, and DD-PBE0's and HISS's are 8 to 9% over.", "cell": {"atoms": "In12 Ga36 Zn24 O96", "side_Å": 12.81, "film's_density_g/cm³": 5.48}, "site": "cell 2, site 142 (InGa2), an O that was chosen at random, apart from its cell's others", "that_O_in_the_perfect_film": {"its_metals_(and_how_many_O_each_has)": "Ga at 1.85 Å (4 O), Ga at 1.86 Å (4 O), In at 2.21 Å (5 O)", "Bader_charge_e": -1.31, "electron's_potential_energy_over_the_mean_at_O_eV": -0.48, "atoms_within_3.5_Å_xyz": "O 0.00 0.00 0.00; Ga 1.71 0.58 0.42; Ga -1.03 -0.73 1.37; In -0.30 -0.15 -2.18; O -2.47 -1.16 0.28; O 2.71 -0.58 -0.58; O 1.84 0.56 2.25; O -1.30 0.65 2.59; O 0.71 1.63 -2.55; O -2.23 0.97 -2.02; O 0.34 3.19 0.46; O -0.63 -2.20 2.34; O 1.24 -1.48 -2.77; O 2.74 1.96 -0.29; Zn -1.91 -2.57 -1.15; In -1.18 2.71 1.85"}, "cell's_gap_eV": {"r²SCAN": 1.63, "HSE06": 2.78, "DD-PBE0": 3.92, "HISS": 3.7, "HSE06, relaxed": 2.83}, "calculated_static_permittivity_in_the_correction": 11.3, "charges": [{"charge": "+1", "starting_structures": "28", "hydrogen_is": "H on metal", "hydrogen": [{"nearest_O_Å": 2.663, "its_metals": "Ga at 1.72 Å (3 O), Ga at 1.74 Å (3 O)", "Bader_charge_e": -0.48}], "from_the_chosen_site_Å": 0.38, "film's_change": {"furthest_move": "In by 0.49 Å"}, "atoms_within_3.5_Å_xyz": "H 0.00 0.00 0.00; Ga 1.63 0.51 0.12; Ga -1.10 -0.79 1.10; O -2.39 -1.17 -0.14; O 1.80 0.49 1.93; O 2.40 -0.69 -1.00; O -1.36 0.60 2.26; O 0.27 3.07 0.09; In -0.42 -0.26 -3.05; O -0.66 -2.28 1.99; O 2.64 1.85 -0.66; In -1.25 2.68 1.51; O 0.65 1.55 -2.96; O -2.27 0.85 -2.44", "H's_wavenumbers_cm⁻¹": [1564, 955, 645], "formation_energy_eV": {"r²SCAN": 4.31, "HSE06": 4.43, "DD-PBE0": 4.96, "HISS": 5.15, "HSE06, relaxed": 4.45}, "of_which_the_images'_correction_in_r²SCAN_eV": 0.13, "a_lower_form_one_hop_away": {"hop": "from H on metal to a hydroxyl", "barrier_in_r²SCAN_eV": 1.35, "formation_energy_eV": {"r²SCAN": 3.35, "HSE06": 3.36, "DD-PBE0": 3.91, "HISS": 4.18, "HSE06, relaxed": 3.38}}, "to_add_for_a_free_energy_eV": {"for its O, against 0.2 bar of O₂": {"100 °C": -0.39}, "for its H, against 0.05 bar of H₂": {"100 °C": 0.31, "250 °C": 0.43}, "note": "Those two gases can't be in equilibrium together. In H₂, water sets a far lower potential for O, which wasn't calculated."}}, {"charge": "0", "starting_structures": "10, of which 4 gave electrons to the conduction band", "hydrogen_is": "H on metal", "hydrogen": [{"nearest_O_Å": 2.631, "its_metals": "Ga at 1.69 Å (3 O), Ga at 1.73 Å (3 O)", "Bader_charge_e": -0.49}], "trapped_electrons": {"of_the_highest_filled_level": "In with 4 O has 35% (and gains 0.55 e), Zn with 4 O has 5% (and gains 0.02 e)", "closest_of_those_metals": "In–Zn at 2.97 Å, against 3.08 in the perfect film"}, "from_the_chosen_site_Å": 0.51, "film's_change": {"furthest_move": "O by 2.07 Å", "move_over_0.5_Å": "2 O and 1 Zn", "bonds_broken": "1 In–O", "bonds_made": "2 Ga–O"}, "trapped_electrons'_Kohn–Sham_level_eV": {"r²SCAN": -0.46, "HSE06": -1.07, "DD-PBE0": -2.06, "HISS": -1.62, "HSE06, relaxed": -1.08}, "formation_energy_eV": {"r²SCAN": 4.82, "HSE06": 4.67, "DD-PBE0": 4.74, "HISS": 5.11, "HSE06, relaxed": 4.67}}, {"charge": "−1", "starting_structures": "78, of which 17 gave electrons to the conduction band, 1 went to another place or bonding and 4 trapped their charge elsewhere in the film", "hydrogen_is": "H on metal", "hydrogen": [{"nearest_O_Å": 2.521, "its_metals": "Zn at 1.67 Å (4 O), In at 1.82 Å (5 O)", "Bader_charge_e": -0.43}], "trapped_electrons": {"of_the_highest_filled_level": "Ga with 3 O has 16% (and gains 0.63 e), Ga with 3 O has 14% (and gains 0.60 e)", "closest_of_those_metals": "Ga–Ga at 2.48 Å, against 3.18 in the perfect film"}, "from_the_chosen_site_Å": 1.75, "film's_change": {"furthest_move": "In by 0.51 Å", "move_over_0.5_Å": "1 In"}, "atoms_within_3.5_Å_xyz": "H 0.00 0.00 0.00; Zn -1.31 -1.03 0.06; In 0.16 0.94 -1.55; O -1.99 0.33 1.52; O 0.10 -2.39 0.81; Ga -0.38 0.76 2.41; O -1.51 -0.21 -2.22; O 1.88 -0.27 -1.98; O 2.78 0.65 0.49; Ga 1.77 1.72 1.63; O -1.87 2.30 -1.01; Zn 1.80 -2.12 -1.89; O 1.12 2.83 -1.52; Ga 0.66 -2.24 2.59; O -0.19 -0.83 3.39", "H's_wavenumbers_cm⁻¹": [1610, 1161, 643], "trapped_electrons'_Kohn–Sham_level_eV": {"r²SCAN": -1.06, "HSE06": -1.82, "DD-PBE0": -2.85, "HISS": -2.49, "HSE06, relaxed": -1.87}, "formation_energy_eV": {"r²SCAN": 4.63, "HSE06": 4.19, "DD-PBE0": 3.76, "HISS": 4.09, "HSE06, relaxed": 4.15}, "of_which_the_images'_correction_in_r²SCAN_eV": 0.13, "to_add_for_a_free_energy_eV": {"for its O, against 0.2 bar of O₂": {"100 °C": -0.39}, "for its H, against 0.05 bar of H₂": {"100 °C": 0.33}, "note": "Those two gases can't be in equilibrium together. In H₂, water sets a far lower potential for O, which wasn't calculated."}}], "level_(+1/−1)_from_the_conduction_edge_eV": {"r²SCAN": 0.16, "HSE06": -0.12, "DD-PBE0": -0.6, "HISS": -0.53, "HSE06, relaxed": -0.15}, "that_level_with_the_lower_forms_one_hop_away_eV": {"r²SCAN": 0.64, "HSE06": 0.42, "DD-PBE0": -0.08, "HISS": -0.04, "HSE06, relaxed": 0.39}, "stable_charge_at_the_conduction_edge,_before_any_hop": {"r²SCAN": "+1", "HSE06": "−1", "DD-PBE0": "−1", "HISS": "−1", "HSE06, relaxed": "−1"}, "those_methods_agree_on_it": false, "formation_energy_of_this_site's_vacancy_with_no_H,_before_any_settling_elsewhere,_by_charge_eV": {"+2": {"r²SCAN": 4.44, "HSE06": 4.85, "DD-PBE0": 5.93, "HISS": 6.29, "HSE06, relaxed": 4.9}, "0": {"r²SCAN": 4.13, "HSE06": 3.94, "DD-PBE0": 4.02, "HISS": 4.35, "HSE06, relaxed": 3.93}}, "energy_of_filling_it_from_H₂,_for_each_H,_with_electrons_at_the_conduction_edge_eV": {"from charge 0 to +1": {"r²SCAN": 0.18, "HSE06": 0.49, "DD-PBE0": 0.94, "HISS": 0.8, "HSE06, relaxed": 0.51}, "from charge +2 to +1": {"r²SCAN": -0.13, "HSE06": -0.42, "DD-PBE0": -0.97, "HISS": -1.15, "HSE06, relaxed": -0.46}}, "notes": ["At charge 0, in r²SCAN, the highest filled level lies over the conduction edge or within 0.6 eV of it, so in a larger cell the band may take its electrons.", "At charge −1, a start whose charge was trapped further off, and so doesn't count as this defect's, lay 0.5 eV lower in the search.", "In HSE06 and relaxed HSE06, the other charge is the stable one after that hop."], "note_on_the_runs": "A run of rough relaxations has up to four, with the time of all and the steps of the longest.", "run_times": ["rough r²SCAN relaxations of a search, in our DFT code, 18 runs (168 atoms): 31 to 417 s each on 8 vCPUs (AMD EPYC).", "relaxations with a learned potential, and not DFT, 3 runs (168 atoms): 6 to 7 s each on one shared H100.", "rough r²SCAN relaxations of a search, in our DFT code, 24 runs (168 atoms): 100 to 2,124 s each on 4 vCPUs (AMD EPYC, Intel Xeon).", "r²SCAN relaxation and single point, in our DFT code, 4 runs (168 atoms): 171 to 1,524 s each on 8 vCPUs (AMD EPYC, Intel Xeon).", "single points in HSE06, DD-PBE0, HISS, with the search for lower states, in our DFT code, 2 runs (168 atoms): 41 to 43 s each on one H200.", "HSE06 relaxation and single point, in our DFT code (168 atoms): 24 s on one H200.", "r²SCAN force constants by finite differences, in our DFT code, 3 runs (168 atoms): 183 to 597 s each on 8 vCPUs (AMD EPYC, Intel Xeon).", "single points in HSE06, DD-PBE0, HISS, with the search for lower states, in our DFT code, 2 runs (168 atoms): 56 to 135 s each on one H100.", "HSE06 relaxation and single point, in our DFT code, 3 runs (168 atoms): 20 to 57 s each on one H100.", "the molecule O₂ in each method, in our DFT code (2 atoms): 68 s on one H200.", "the molecule H₂ in each method, in our DFT code (2 atoms): 68 s on one H200.", "single points in r²SCAN, HSE06, DD-PBE0, HISS, with the search for lower states, in our DFT code (168 atoms): 127 s on one H200.", "single points in HSE06, with the search for lower states, in our DFT code (168 atoms): 43 s on one H200."]}